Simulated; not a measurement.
{"formula": "La2AgP2O", "space_group": "C2/m", "property": "point defect", "of": {"defect": "N on O's site"}, "method": {"name": "DD-RSH-CAM supercell at one k-point, with the atoms held where r²SCAN left them after a search in PBEsol, and corrected for its size", "program": "VASP 6.6.1, with our DFT code for the band gap and the permittivities, and pydefect 0.10.1 for the correction", "known_error": "Four deep acceptors' levels were 0.4 to 1.2 eV deeper than measured."}, "notes": ["Only the nearest neighbours are listed, so longer bonds may be left out.", "The remaining notes are on the crystal's structure and ground state.", "r²SCAN puts Cu's and Ag's filled d levels too high, so such a compound's gap is typically 0.6 to 1.1 eV too narrow, and can close."], "caution": "Some of these results are doubtful; see the notes after them.", "structure": {"cell": {"a": 15.312, "b": 4.34, "c": 10.157, "beta": 131.01}, "sites": [["La", "4i", 0.1339, 0, 0.3119], ["La", "4i", 0.1726, 0, 0.7307], ["Ag", "4i", 0.4109, 0, 0.1223], ["P", "4i", 0.1517, 0, 0.0312], ["P", "4i", 0.454, 0, 0.55], ["O", "4i", 0.278, 0, 0.6286]], "relaxed_in": "r²SCAN", "starting_structure": "a calculated one, made by putting other elements into a structure from the Materials Project or the Crystallography Open Database and relaxing it with the learned potential PET-OMat"}, "values": {"host_band_gap_eV": 0.51, "stable_charges": [0, -1], "transition_levels": [{"charges": "0/-1", "above_valence_band_eV": 0.01, "below_conduction_band_eV": 0.5, "kind": "shallow acceptor"}]}, "ground_state": {"method": "r²SCAN", "program": "our DFT code", "energy_above_hull_meV_per_atom": 6, "magnetic_order": "none"}, "notes_on_the_results": {"notes": ["Those differ slightly, which adds to the error of any difference between the runs, and can by itself fail a check.", "Charges from +1 to −1 were calculated, in a supercell of 48 atoms whose images lie 10.0 Å apart. There, at one mean-value k-point, away from Γ, VASP relaxed ten defect structures with PBEsol, and then, with r²SCAN, the best at each charge that the defect held. A relaxation stops, often at its first step in the second functional, once it is predicted to gain under 4 meV more in the first or 8 meV in the second, and that gain is counted. One that runs out of steps may have up to 50 meV left. The size correction (after Kumagai and Oba) uses a static permittivity of 23 to 30 by axis, from our DFT code's perturbation theory with r²SCAN. That functional gives this crystal a direct gap of only 0.41 eV, so the permittivity is a rough one, from a coarse k-mesh that avoids the points of high symmetry.", "VASP then ran DD-RSH-CAM on two of the defect's structures and on the perfect cell, with the atoms held. Those are the states that were stable in r²SCAN or might become so, and the hybrid hasn't tested any other charge. The valence-band top is the perfect cell's highest level, moved by r²SCAN's step from its k-point to the true top, and the gap of 0.5 eV is DD-RSH-CAM's by our DFT code. DD-RSH-CAM's share of exact exchange falls from 100% at short range to 9% at long range, which is the inverse of the crystal's electronic permittivity, and is half way between at 0.4 Å.", "As the Fermi level rises through the gap, the defect's charge goes from 0 to −1. (0/−1) is shallow: no deeper state of its hole was found, and a hydrogen-like model with a calculated band mass of 0.6 free-electron masses binds it by roughly 0.013 eV. No positive state was found to be stable in the gap.", "Counting from the valence-band top, the study from r²SCAN's energies, in HSE06's gap of 0.6 eV, has (0/−1) shallow, about 0.013 eV from the valence-band top by a hydrogen-like model.", "At a charge of −1, it has 4 La at 2.36 to 2.39 Å, where O had 4 La at 2.42 Å.", "In DD-RSH-CAM some of the charge is in a band at a charge of 0, so that state is left out.", "Much of the conduction-band bottom lies on La, whose 4f levels r²SCAN misplaces, so the defect's levels are less sure than usual.", "These further numbers aren't settled. A state at a charge of 0 isn't counted, since some of the charge is in a band. If it is counted, then by DD-RSH-CAM's own states, at 0 and −1, (0/−1) lies 0.22 eV inside the valence band. The energy of so spread a hole depends on the cell. At its one k-point, the perfect crystal's highest filled level lies 0.50 eV below the valence-band top, and the hole gains up to 0.16 eV by exchange with itself.", "A shallow level's depth isn't the hybrid's own, since the model takes its mass and permittivity from the study in r²SCAN. In our tests on nine oxides of Zn, Cd or main-group metals, DD-RSH-CAM's gap was always wider than the measured one, by 0.7 eV on average. So this gap may be too wide, and levels may lie nearer one edge or both than is given."]}, "run_times": {"this_property": ["Our DFT code, r²SCAN DFPT permittivity and Born charges with their ground state (12 atoms, 160 k-points, further k-points of its own for the field's response): 98 s on 16 vCPUs (AMD EPYC).", "Our DFT code, RPA@r²SCAN dielectric matrix at one q-point with its ground state (12 atoms, 3 k-points, 1,062 empty bands, 150 eV screening cutoff): 32 s on 16 vCPUs (Intel Xeon).", "Our DFT code, DD-RSH-CAM single point, 2 runs (12 atoms, 72 k-points): 2.4 to 5.3 min each on 16 vCPUs (Intel Xeon).", "Our DFT code, DD-RSH-CAM's screened stand-in single point with band energies (12 atoms, 72 k-points, bands at 3 k-points): 4.5 min on 16 vCPUs (Intel Xeon).", "Our DFT code, r²SCAN single point (12 atoms, 40 k-points): 7 s on 4 vCPUs (Intel Xeon).", "Our DFT code, HSE06 single point with band energies (12 atoms, 72 k-points, bands at 3 k-points): 4.6 min on 16 vCPUs (Intel Xeon).", "Our DFT code, HSE06 single point (12 atoms, 72 k-points): 2.4 min on 16 vCPUs (Intel Xeon).", "Our DFT code, r²SCAN single point with band energies (12 atoms, 81 k-points, bands at 4 k-points): 13 s on 4 vCPUs (Intel Xeon).", "Our DFT code, r²SCAN DFPT permittivity and Born charges with their ground state (12 atoms, 45 k-points): 2.1 min on 16 vCPUs (Intel Xeon).", "Our DFT code, r²SCAN DFPT Γ-point phonons with their ground state (12 atoms, 45 k-points): 9.3 min on 16 vCPUs (Intel Xeon).", "pydefect, finite-size charge corrections, 10 runs: 2 to 3 s each on 4 vCPUs, summing to 25 s.", "Its runs, timed or not, include those on the perfect crystal, and the semilocal search for the defect's structures."]}}